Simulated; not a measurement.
{"series": "Ions by the loss of Br from TaBrₙ, in the gas", "what_changes": "the number of Br ligands, n", "about": "These values are gathered from the members' own records, and the series may have further members that aren't given here. A pair of members is compared in the methods that have both. The methods disagree on it if two put it in opposite orders, each by more than any stated margin, and it's otherwise too close to tell if one is within that margin. Signs are counted likewise. A percentage is null where the mean size is within the margin. Agreement between methods doesn't show that they're right.", "quantities": [{"quantity": "the threshold at 0 K of dissociative attachment, with the electron on what is lost, in eV", "methods_and_checks": ["A threshold is the least energy that an electron has to bring for the parts at rest, with no barrier or resonance calculated, and a negative one means that the step gives out energy. Single points in PySCF, in a triple-zeta basis with diffuse functions (quadruple zeta for CCSD(T)), on ωB97X-D3(BJ) structures, with a shared spin–orbit shift and, unless the value is vertical, zero-point energy. A member may never have been made. Each ion has the lowest form that any start reached. Other isomers weren't searched for, and may lie lower. Thresholds of attachment aren't checked against measurements."], "members": [{"member": "e⁻ + TaBr → Ta + Br⁻", "note": "The methods disagree on the spin of TaBr: the quintet is lower in PBE0-D3(BJ) and r²SCAN-D4, by up to 0.28 eV. The relaxed TaBr is taken as the triplet in every method. The methods disagree on the spin of TaBr: the singlet is lower in r²SCAN-D4, by up to 0.02 eV. The relaxed TaBr is taken as the triplet in every method. Its own record has more doubts.", "ωB97M-V": 0.25, "PBE0-D3(BJ)": 0.38, "r²SCAN-D4": 0.43, "B2GP-PLYP-D3(BJ)": 0.35, "CCSD(T)": 0.3}, {"member": "e⁻ + TaBr2 → TaBr + Br⁻", "note": "The methods disagree on the spin of TaBr: the quintet is lower in PBE0-D3(BJ) and r²SCAN-D4, by up to 0.28 eV. The relaxed TaBr is taken as the triplet in every method. The methods disagree on the spin of TaBr: the singlet is lower in r²SCAN-D4, by up to 0.02 eV. The relaxed TaBr is taken as the triplet in every method. Its own record has more doubts.", "ωB97M-V": 0.97, "PBE0-D3(BJ)": 1.39, "r²SCAN-D4": 1.5, "B2GP-PLYP-D3(BJ)": 1.32, "CCSD(T)": 1.11}, {"member": "e⁻ + TaBr4 → TaBr3 + Br⁻", "note": "The singlet of TaBr3 lies too close to its triplet to be sure of its spin.", "ωB97M-V": 0.49, "PBE0-D3(BJ)": 0.58, "r²SCAN-D4": 0.59, "B2GP-PLYP-D3(BJ)": 0.75, "CCSD(T)": 0.51}, {"member": "e⁻ + TaBr5 → TaBr4 + Br⁻", "ωB97M-V": -0.62, "PBE0-D3(BJ)": -0.38, "r²SCAN-D4": -0.33, "B2GP-PLYP-D3(BJ)": -0.2, "CCSD(T)": -0.48}], "agreement": {"margin": 0.05, "all methods": {"on_each_member's_sign": {"agree": 4, "disagree": 0}, "on_each_pair's_order": {"agree": 6, "disagree": 0}}, "PBE0-D3(BJ) against ωB97M-V": {"on_each_member's_sign": {"agree": 4, "disagree": 0}, "on_each_pair's_order": {"agree": 6, "disagree": 0}, "mean_difference": 0.22, "mean_absolute_difference_as_percent_of_the_mean_size": 37.8, "mean_absolute_difference_in_changes_between_members_as_percent_of_their_mean_size": 22.0}, "r²SCAN-D4 against ωB97M-V": {"on_each_member's_sign": {"agree": 4, "disagree": 0}, "on_each_pair's_order": {"agree": 6, "disagree": 0}, "mean_difference": 0.275, "mean_absolute_difference_as_percent_of_the_mean_size": 47.2, "mean_absolute_difference_in_changes_between_members_as_percent_of_their_mean_size": 27.9}, "B2GP-PLYP-D3(BJ) against ωB97M-V": {"on_each_member's_sign": {"agree": 4, "disagree": 0}, "on_each_pair's_order": {"agree": 6, "disagree": 0}, "mean_difference": 0.283, "mean_absolute_difference_as_percent_of_the_mean_size": 48.5, "mean_absolute_difference_in_changes_between_members_as_percent_of_their_mean_size": 21.0}, "CCSD(T) against ωB97M-V": {"on_each_member's_sign": {"agree": 4, "disagree": 0}, "on_each_pair's_order": {"agree": 6, "disagree": 0}, "mean_difference": 0.0875, "mean_absolute_difference_as_percent_of_the_mean_size": 15.0, "mean_absolute_difference_in_changes_between_members_as_percent_of_their_mean_size": 9.0}}}, {"quantity": "the threshold at 0 K of dissociative ionisation, in eV", "methods_and_checks": ["A threshold is the least energy that an electron has to bring for the parts at rest, with no barrier or resonance calculated, and a negative one means that the step gives out energy. Single points in PySCF, in a triple-zeta basis with diffuse functions (quadruple zeta for CCSD(T)), on ωB97X-D3(BJ) structures, with a shared spin–orbit shift and, unless the value is vertical, zero-point energy. A member may never have been made. Each ion has the lowest form that any start reached. Other isomers weren't searched for, and may lie lower. The check that follows covers only the members that are marked as within it. On 16 measured thresholds of dissociative ionisation (of halomethanes, three hydrides and three carbonyls), ωB97M-V is off by a mean of 0.25 eV (2.1%), which passes the limit of 3% that was set beforehand, as do its trends."], "members": [{"member": "e⁻ + TaBr → Ta⁺ + Br + 2 e⁻", "note": "The methods disagree on the spin of TaBr: the quintet is lower in PBE0-D3(BJ) and r²SCAN-D4, by up to 0.28 eV. The relaxed TaBr is taken as the triplet in every method. The methods disagree on the spin of TaBr: the singlet is lower in r²SCAN-D4, by up to 0.02 eV. The relaxed TaBr is taken as the triplet in every method. Its own record has more doubts.", "ωB97M-V": 11.2, "PBE0-D3(BJ)": 11.03, "r²SCAN-D4": 11.01, "B2GP-PLYP-D3(BJ)": 11.2, "CCSD(T)": 11.2}, {"member": "e⁻ + TaBr2 → TaBr⁺ + Br + 2 e⁻", "note": "The doublet of TaBr2 lies too close to its quartet to be sure of its spin.", "ωB97M-V": 11.71, "PBE0-D3(BJ)": 11.81, "r²SCAN-D4": 11.87, "B2GP-PLYP-D3(BJ)": 11.85, "CCSD(T)": 11.82}, {"member": "e⁻ + TaBr5 → TaBr4⁺ + Br + 2 e⁻", "ωB97M-V": 9.68, "PBE0-D3(BJ)": 9.76, "r²SCAN-D4": 9.76, "B2GP-PLYP-D3(BJ)": 9.74, "CCSD(T)": 9.66}], "agreement": {"margin": 0.05, "all methods": {"on_each_member's_sign": {"agree": 3, "disagree": 0}, "on_each_pair's_order": {"agree": 3, "disagree": 0}}, "PBE0-D3(BJ) against ωB97M-V": {"on_each_member's_sign": {"agree": 3, "disagree": 0}, "on_each_pair's_order": {"agree": 3, "disagree": 0}, "mean_difference": 0.00333, "mean_absolute_difference_as_percent_of_the_mean_size": 1.1, "mean_absolute_difference_in_changes_between_members_as_percent_of_their_mean_size": 13.3}, "r²SCAN-D4 against ωB97M-V": {"on_each_member's_sign": {"agree": 3, "disagree": 0}, "on_each_pair's_order": {"agree": 3, "disagree": 0}, "mean_difference": 0.0167, "mean_absolute_difference_as_percent_of_the_mean_size": 1.3, "mean_absolute_difference_in_changes_between_members_as_percent_of_their_mean_size": 17.2}, "B2GP-PLYP-D3(BJ) against ωB97M-V": {"on_each_member's_sign": {"agree": 3, "disagree": 0}, "on_each_pair's_order": {"agree": 3, "disagree": 0}, "mean_difference": 0.0667, "mean_absolute_difference_as_percent_of_the_mean_size": 0.6, "mean_absolute_difference_in_changes_between_members_as_percent_of_their_mean_size": 6.9}, "CCSD(T) against ωB97M-V": {"on_each_member's_sign": {"agree": 3, "disagree": 0}, "on_each_pair's_order": {"agree": 3, "disagree": 0}, "mean_difference": 0.03, "mean_absolute_difference_as_percent_of_the_mean_size": 0.4, "mean_absolute_difference_in_changes_between_members_as_percent_of_their_mean_size": 6.4}}}, {"quantity": "the threshold at 0 K of dissociative attachment, with the electron on what remains, in eV", "methods_and_checks": ["A threshold is the least energy that an electron has to bring for the parts at rest, with no barrier or resonance calculated, and a negative one means that the step gives out energy. Single points in PySCF, in a triple-zeta basis with diffuse functions (quadruple zeta for CCSD(T)), on ωB97X-D3(BJ) structures, with a shared spin–orbit shift and, unless the value is vertical, zero-point energy. A member may never have been made. Each ion has the lowest form that any start reached. Other isomers weren't searched for, and may lie lower. Thresholds of attachment aren't checked against measurements."], "members": [{"member": "e⁻ + TaBr → Ta⁻ + Br", "note": "The methods disagree on the spin of TaBr: the quintet is lower in PBE0-D3(BJ) and r²SCAN-D4, by up to 0.28 eV. The relaxed TaBr is taken as the triplet in every method. The methods disagree on the spin of TaBr: the singlet is lower in r²SCAN-D4, by up to 0.02 eV. The relaxed TaBr is taken as the triplet in every method. Its own record has more doubts.", "ωB97M-V": 3.71, "PBE0-D3(BJ)": 3.5, "r²SCAN-D4": 3.54, "B2GP-PLYP-D3(BJ)": 3.8, "CCSD(T)": 3.59}, {"member": "e⁻ + TaBr2 → TaBr⁻ + Br", "note": "The spin–orbit shift, which is only rough for a transition metal's ions, is 0.49 eV for this value. The doublet of TaBr2 lies too close to its quartet to be sure of its spin.", "ωB97M-V": 2.91, "PBE0-D3(BJ)": 3.29, "r²SCAN-D4": 3.44, "B2GP-PLYP-D3(BJ)": 3.24, "CCSD(T)": 3.06}, {"member": "e⁻ + TaBr5 → TaBr4⁻ + Br", "note": "CCSD(T) is unsure, since its triples move it by 0.61 eV for this value.", "ωB97M-V": 0.39, "PBE0-D3(BJ)": 0.82, "r²SCAN-D4": 1.02, "B2GP-PLYP-D3(BJ)": 1.07, "CCSD(T)": 0.67}], "agreement": {"margin": 0.05, "all methods": {"on_each_member's_sign": {"agree": 3, "disagree": 0}, "on_each_pair's_order": {"agree": 3, "disagree": 0}}, "PBE0-D3(BJ) against ωB97M-V": {"on_each_member's_sign": {"agree": 3, "disagree": 0}, "on_each_pair's_order": {"agree": 3, "disagree": 0}, "mean_difference": 0.2, "mean_absolute_difference_as_percent_of_the_mean_size": 14.6, "mean_absolute_difference_in_changes_between_members_as_percent_of_their_mean_size": 19.3}, "r²SCAN-D4 against ωB97M-V": {"on_each_member's_sign": {"agree": 3, "disagree": 0}, "on_each_pair's_order": {"agree": 3, "disagree": 0}, "mean_difference": 0.33, "mean_absolute_difference_as_percent_of_the_mean_size": 19.0, "mean_absolute_difference_in_changes_between_members_as_percent_of_their_mean_size": 24.1}, "B2GP-PLYP-D3(BJ) against ωB97M-V": {"on_each_member's_sign": {"agree": 3, "disagree": 0}, "on_each_pair's_order": {"agree": 3, "disagree": 0}, "mean_difference": 0.367, "mean_absolute_difference_as_percent_of_the_mean_size": 15.7, "mean_absolute_difference_in_changes_between_members_as_percent_of_their_mean_size": 17.8}, "CCSD(T) against ωB97M-V": {"on_each_member's_sign": {"agree": 3, "disagree": 0}, "on_each_pair's_order": {"agree": 3, "disagree": 0}, "mean_difference": 0.103, "mean_absolute_difference_as_percent_of_the_mean_size": 7.8, "mean_absolute_difference_in_changes_between_members_as_percent_of_their_mean_size": 12.0}}}]}